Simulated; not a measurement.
{"formula": "UP2S6", "space_group": "P4_2/m", "property": "electric field gradients and quadrupole couplings", "method": {"name": "r²SCAN+rVV10", "program": "dft", "known_error": "In our tests on 74 crystals, none a known magnet or with a U, 83 quadrupole couplings lay typically 10% from the measured ones, but small ones can be far off, and in four salts with nearly degenerate d orbitals Fe's Mössbauer splittings were mostly 1.6 to 3 times too large."}, "notes": ["The gradients are for atoms at rest. Vzz is the tensor's principal value of largest size. A coupling is the size of eQVzz/h, for the isotope's tabulated quadrupole moment Q (Stone, IAEA, INDC(NDS)-0833, 2021). A site's number counts its element's sites in the structure's order.", "Spin–orbit coupling is left out, which can move the gradients at and beside U. In our tests it moved some heavy elements' by next to nothing, and Bi's in Bi₂Se₃ by over half.", "The gradients are those of the magnetic state, whose order, uneven filling of the orbitals or slight distortion can give a site a gradient or an asymmetry that the structure's symmetry forbids. Where it makes a site's atoms differ, the largest is given. An NQR line leaves out the hyperfine field of that order, which would split it.", "The remaining notes are on the crystal's structure and ground state.", "A partly filled 5f shell has several states in r²SCAN, and a calculation can end in one that is up to 0.1 eV per atom above the lowest, with another gap and another ranking of the magnetic orders.", "The ground state's moments on uranium are the spins alone, without the orbital moments that spin–orbit coupling brings. The real moments on uranium, and their order, may be quite different, or they may vanish.", "r²SCAN puts the filled 5f levels of uranium too high and the empty ones too low, so the real gap may be much wider than r²SCAN's.", "The ground state's two gaps alone don't show whether spin–orbit coupling has inverted the bands.", "With spin–orbit coupling a gap in r²SCAN+rVV10 is usually too narrow, unless the bands are inverted, so it needn't be nearer the real one than the gap without.", "r²SCAN+rVV10 can choose the wrong magnetic order, or give one to a crystal that really has none."], "values": {"sites": {"U": {"Vzz_1e21_V_per_m2": null}, "P": {"Vzz_1e21_V_per_m2": 0.94, "asymmetry": 0.11}, "S1": {"Vzz_1e21_V_per_m2": 16.3, "asymmetry": 0.27, "Vzz_axis": "at right angles to c (towards a neighbouring P)", "isotope": "33S", "quadrupole_coupling_size_MHz": 27.4, "highest_NQR_line_MHz": 13.9}, "S2": {"Vzz_1e21_V_per_m2": 17.1, "asymmetry": 0.15, "Vzz_axis": "towards a neighbouring P", "isotope": "33S", "quadrupole_coupling_size_MHz": 28.7, "highest_NQR_line_MHz": 14.4}}}, "structure": {"cell": {"a": 6.825, "c": 9.769}, "sites": [["U", "2e", 0, 0, 0.25], ["P", "4j", 0.0597, 0.3467, 0], ["S", "4j", 0.1831, 0.8271, 0], ["S", "8k", 0.218, 0.3203, 0.1731]], "relaxed_in": "r²SCAN+rVV10", "starting_structure": "a calculated one from the Materials Project"}, "ground_state": {"method": "r²SCAN+rVV10", "program": "dft", "energy_above_hull_meV_per_atom": 0, "magnetic_order": "ferromagnetic"}, "notes_on_the_results": {"notes": ["In 10²¹ V/m², Vzz comes out as −5.0 (asymmetry 0.00) at U. That isn't given as a value, since the f shell may be partly filled, and this calculation can't be relied on for which of its orbitals are filled.", "By Löwdin's projections, S1's p orbital along the axis of Vzz holds 1.19 electrons, and the two across it 1.64 each on average; S2's p orbital along the axis of Vzz holds 1.16 electrons, and the two across it 1.64 each on average. These counts move charge from anions to cations, so they compare only between sites with like neighbours, and to about 0.03 electron. In our tests such counts followed large changes of a gradient, but not always those of about 10%."]}, "run_times": {"this_property": ["r²SCAN+rVV10 single point with electric field gradients (18 atoms, 96 k-points, spin-polarised): 33 s on 16 vCPUs (AMD EPYC).", "r²SCAN+rVV10 single point (18 atoms, 96 k-points, spin-polarised): 36 s on 16 vCPUs (AMD EPYC).", "Together these used 18 vCPU-minutes."]}}